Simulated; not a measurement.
{"formula": "SrGaH4I", "space_group": "C2/m", "property": "effective masses", "method": {"name": "r²SCAN without spin–orbit coupling or phonons, as the bare bands' conductivity masses, averaged over each edge's carriers at 300 K", "program": "The DFT code and BoltzTraP2 26.3.1", "known_error": "We have no test on bands as narrow as its holes', whose masses depend strongly on the functional, and whose real carriers often hop as small polarons, while in our tests the electrons' masses of 12 semiconductors were 8% off HSE06's."}, "notes": ["A carrier's mass is the harmonic mean over directions.", "The distance to the next band is the least at one k-point, among the states within 0.1 eV of the edge.", "Spin–orbit coupling on its heavy atoms can change the masses markedly.", "Coordinates of k are in the reciprocal axes of the conventional cell.", "The remaining notes are on the crystal's structure and ground state.", "The gap in r²SCAN is typically 20 to 30% too narrow, by our tests."], "caution": "Some of these results are doubtful; see the notes after them.", "values": {"electron_mass_mₑ": 0.78, "electron_masses_by_direction_mₑ": {"along b": 0.58, "at 28° from the normal to the ab plane": 0.63, "at 2° from [10−1]": 1.9}, "electron_density_of_states_mass_mₑ": 1.6, "effective_density_of_conduction_states_at_300_K_per_cm3": 5.1e+19, "conduction_bottom_at": "Γ", "distance_to_the_next_conduction_band_eV": 0.0, "hole_mass_mₑ": 3.7, "hole_masses_by_direction_mₑ": {"at 13° from a": 2.1, "along b": 3.8, "at 13° from the normal to the ab plane": 14}, "hole_density_of_states_mass_mₑ": 11, "effective_density_of_valence_states_at_300_K_per_cm3": 8.6e+20, "valence_top_at": "near k = (0.08, 0.31, 0.03)", "distance_to_the_next_valence_band_eV": 0.28}, "structure": {"cell": {"a": 12.911, "b": 6.083, "c": 6.711, "beta": 95.25}, "sites": [["Sr", "4i", 0.2127, 0, 0.2372], ["Ga", "4i", 0.0946, 0, 0.7711], ["H", "4i", 0.0233, 0, 0.1901], ["H", "4i", 0.1126, 0, 0.5454], ["H", "8j", 0.1522, 0.2054, 0.8895], ["I", "4i", 0.3711, 0, 0.6573]], "relaxed_in": "r²SCAN", "starting_structure": "a calculated one from the Alexandria database"}, "ground_state": {"method": "r²SCAN", "program": "dft", "energy_above_hull_meV_per_atom": 40, "magnetic_order": "none"}, "notes_on_the_results": {"notes": ["HSE06 puts the conduction bottom near k = (0.25, 0, −0.09), so the electrons' masses may differ from these."]}, "run_times": {"this_property": ["r²SCAN single point with band energies, 5 runs (14 atoms, 36 k-points): from 5 s (bands at 69 k-points) to 27 s (bands at 320 k-points) on 16 vCPUs, summing to 66 s.", "r²SCAN single point with band energies, 2 runs (14 atoms, 36 k-points): 10 s (bands at 1 k-point) and 17 s (bands at 17 k-points) on 4 vCPUs (Intel Xeon).", "BoltzTraP2, band interpolation and Boltzmann transport (14 atoms, 5 bands, 608 irreducible k-points): 44 s on 4 vCPUs (Intel Xeon).", "Together these used 22 vCPU-minutes."]}}